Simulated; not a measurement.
{"formula": "W7MoSe16", "space_group": "P-6m2", "property": "quasiparticle band gap", "method": {"name": "G₀W₀ from r²SCAN, without phonons or spin–orbit coupling, but for the values that name the coupling", "program": "dft", "known_error": "In our tests on nine chalcogenides, nitrides and silicides of early transition metals, G₀W₀ from r²SCAN missed the measured gap by 0.15 eV on average, and was usually too wide."}, "notes": ["Whether the gap is direct is left open, since the calculated cell is nearly 4 copies of a smaller one, whose bands it folds together.", "For the gap with spin–orbit coupling, each band edge is moved as the coupling moves it in r²SCAN.", "The DFT code gives the quasiparticle levels, and our own scripts extrapolate them in plane waves and k-points and interpolate them onto a denser mesh of k-points."], "structure": {"cell": {"a": 6.602, "c": 13.143}, "sites": [["W", "1a", 0, 0, 0], ["W", "3j", 0.5, 0.5, 0], ["W", "3k", 0.8327, 0.1673, 0.5], ["Mo", "1d", "1/3", "2/3", 0.5], ["Se", "2g", 0, 0, 0.3737], ["Se", "2h", "1/3", "2/3", 0.1267], ["Se", "6n", 0.5001, 0.4999, 0.3734], ["Se", "6n", 0.8333, 0.1667, 0.1267]], "relaxed_in": "r²SCAN+rVV10", "starting_structure": "an ordered model of a disordered alloy, made by putting other elements into a structure from the Materials Project or the Crystallography Open Database and relaxing it with the learned potential PET-OMat"}, "values": {"band_gap_eV": 1.4, "gap_type": null, "least_direct_gap_eV": null, "numerical_error_eV": 0.07, "quasiparticle_weight_at_valence_top": 0.76, "quasiparticle_weight_at_conduction_bottom": 0.76, "gap_between_the_same_states_in_r²SCAN_eV": 1.11, "gap_between_the_same_states_with_bare_exchange_eV": 5.5, "band_gap_with_spin_orbit_eV": 1.33}, "ground_state": {"method": "r²SCAN+rVV10", "program": "dft", "energy_above_hull_meV_per_atom": 0, "band_gap_eV": 1.09, "band_gap_with_spin_orbit_eV": 1.02, "magnetic_order": "none"}, "notes_on_the_results": {"notes": ["G₀W₀ starts from r²SCAN without rVV10, whose gap on this structure is 1.11 eV.", "On 18 k-points, with the screening and the empty bands cut off at 100 eV, G₀W₀'s gap is an unconverged 1.36 eV. Extrapolating the mesh, from 4 and 18 points, changes that by −0.04 eV. Extrapolating the basis, by runs with harder PAW files and cutoffs of up to 260 eV on a coarser mesh, and by a remainder that is fitted to higher cutoffs in small cells, changes it by +0.08 eV. The numerical error is about ±0.07 eV, mostly from the basis."]}, "run_times": {"this_property": ["G₀W₀@r²SCAN quasiparticle energies with their ground state (24 atoms, 4 k-points, 1,310 bands, 100 eV screening cutoff): 51 s on 4 vCPUs (Intel Xeon).", "G₀W₀@r²SCAN quasiparticle energies with their ground state, 3 runs (24 atoms): from 20 s (4 k-points, 1,445 bands, 105 eV screening cutoff) to 87 s (18 k-points, 1,310 bands, 100 eV screening cutoff) on 16 vCPUs, summing to 2.8 min.", "G₀W₀@r²SCAN quasiparticle energies with their ground state (24 atoms, 4 k-points, 4,955 bands, 260 eV screening cutoff): 2.3 min on 60 vCPUs (AMD EPYC).", "r²SCAN+rVV10 single point with band energies, 2 runs (24 atoms, 32 k-points): 23 s (bands at 3 k-points) and 40 s (bands at 1 k-point) on 4 vCPUs.", "r²SCAN single point, 2 runs (24 atoms): 18 s (32 k-points) and 41 s (108 k-points) on 4 vCPUs (AMD EPYC 9R45).", "r²SCAN single point with band energies (24 atoms, 32 k-points, bands at 40 k-points): 27 s on 16 vCPUs (AMD EPYC).", "r²SCAN single point with band energies, 3 runs (24 atoms, 32 k-points): from 33 s (bands at 8 k-points) to 74 s (bands at 2 k-points) on 4 vCPUs (AMD EPYC), summing to 2.4 min.", "r²SCAN+SOC single point with band energies (24 atoms, 32 k-points, with a search for the band edges over many further k-points): 77 s on 16 vCPUs (AMD EPYC).", "Together these used 3.9 vCPU-hours."]}}